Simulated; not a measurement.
{"formula": "LiScVCl6", "space_group": "P-31c", "property": "magnetic ordering temperature, exchange couplings and magnons", "method": {"name": "r²SCAN+U (U = 1 eV on V) fit to collinear orders' energies, with a classical Monte Carlo", "program": "The DFT code and UppASD 6.0.2", "known_error": "On oxides and fluorides with a U it was mostly too low, and came within a quarter of the measured ordering temperature for 7 of 9 in our first test but only 1 of 11 in a second, where it gave 0.1 to 2 times the measured one, and it was far too high for a ferromagnetic iodide."}, "notes": ["These values belong to the calculated collinear order, which may well not be the real one, and another order would have others.", "The couplings are from the energies of collinear orders, with the relaxed crystal held. 10 runs were made, in cells of up to 36 atoms. The k-meshes have 12 to 32 points.", "The model leaves out anisotropy, which can hold a collinear order against a small gain.", "The Curie–Weiss temperature is much rougher than an ordering temperature, and can have the wrong sign where couplings compete.", "A coupling's neighbours are the number of such pairs that an atom of its first site has, on average.", "With the same couplings, quantum spins S would have mean-field and Curie–Weiss temperatures (S + 1)/S times as large as these classical ones.", "With a U the couplings and magnons may still be too strong. Classical spins order too low, which can hide that in the temperature.", "The remaining notes are on the crystal's structure and ground state.", "In our tests on five chlorides and bromides, the gap in r²SCAN with a U was up to 1.5 eV too narrow.", "r²SCAN+U can choose the wrong magnetic order, or give one to a crystal that really has none."], "caution": "Some of these results are doubtful; see the notes after them.", "values": {"curie_temperature_K": null, "mean_field_temperature_K": null, "curie_weiss_temperature_K": 0.17, "model_keeps_the_order": false, "magnon_bandwidth_meV": null, "mean_spins_with_what_they_induce_μB": {"V": 3.0}, "chief_couplings": [{"pair": "V–V", "distance_Å": 6.28, "neighbours": 6, "J_meV": -0.02}, {"pair": "V–V", "distance_Å": 6.88, "neighbours": 6, "J_meV": 0.03}]}, "structure": {"cell": {"a": 6.276, "c": 11.693}, "sites": [["Li", "2b", 0, 0, 0], ["Sc", "2c", "1/3", "2/3", 0.25], ["V", "2d", "2/3", "1/3", 0.25], ["Cl", "12i", -0.0004, 0.3447, 0.6292]], "relaxed_in": "r²SCAN+U (U = 1 eV on V)", "starting_structure": "a calculated one from the Alexandria database"}, "ground_state": {"method": "r²SCAN+U", "program": "dft", "energy_above_hull_meV_per_atom": 13, "magnetic_order": "ferromagnetic", "kind_of_order_is_decided_in_this_method": false}, "notes_on_the_results": {"notes": ["They are fitted to E = −Σ J e·e over pairs of unit vectors, so a positive J favours parallel spins. There are 3 couplings, out to 9.3 Å, which take in those of longer bonds. Of the couplings, 1 is too small to tell from none, and taken as none. The fit misses the energies by 0.00 meV per spin, where those energies span 0.19 meV per spin.", "All of one atom's couplings add up to: V +0.04 meV.", "Cooled in UppASD, the model ends in a spiral or canted state, 0.03 meV per spin below this order. That gain is 55.3% of the cooled state's energy. In that state the V–V pairs at 6.28 Å that are parallel in this order have a mean cosine of −0.20, and the V–V pairs at 6.88 Å that are parallel in this order have a mean cosine of +0.44.", "In a classical Monte Carlo (UppASD) the cooled state orders at 0.11 K, against 0.38 K in mean field. Since that state isn't the collinear order that was calculated, neither of its temperatures is given as a value. In one direction the order has next to no stiffness, so the Monte Carlo's figure depends much on the shape of the sample that was simulated, and isn't given as a value.", "The remaining notes are on the crystal's structure and ground state.", "The magnetic order is undecided, since the lowest states are too close to rank with confidence."]}, "run_times": {"this_property": ["r²SCAN+U single point, 2 runs (18 atoms, 32 k-points, spin-polarised): 20 to 24 s each on 4 vCPUs (Intel Xeon).", "r²SCAN+U single point, 8 runs (36 atoms, spin-polarised): from 14 s (16 k-points) to 36 s (12 k-points) on 16 vCPUs (Intel Xeon), summing to 2.8 min.", "UppASD, classical Heisenberg Monte Carlo temperature scan with the model's ground state (2 spins and 12 couplings per cell, supercells of some thousands of spins): 41 s on 16 vCPUs (AMD EPYC).", "Together these used 58 vCPU-minutes."]}}